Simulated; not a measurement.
{"film": "amorphous In–Ga–Zn oxide (In:Ga:Zn = 1:2:1)", "defect": "an oxygen vacancy", "method": "Plane-wave PAW DFT in VASP 6.6.1, with the potentials In_d, Ga_d_GW, Zn, O and H, at 450 eV, in a periodic amorphous cell of about 72 metal atoms, made self-consistent at the one k-point (¼, ¼, ¼). Each run begins with a rough one in PBEsol, which in a charged cell gives a BRMIX warning, as it starts from neutral atoms. Every run is a single point at a structure that r²SCAN relaxed in our DFT code, in a cell that a learned potential had quenched. A defect's structure is a minimum from a search about one site. It needn't be the lowest there, nor its charge the stable one. The cell has one defect for about 100 O, and a uniform background cancels any charge. Its O are matched to the perfect film's by the least movement, which also names any vacant site, and a distance from the defect is from the nearest of that site and its H. r²SCAN and LAK are meta-GGAs, and HSE06 is a screened hybrid. A quadrupole coupling, as NMR sees it, is C_Q = eQV_zz/h, where V_zz is the largest principal value in size of the electric field gradient at the nucleus, with the atoms at rest and no spin. η is that tensor's asymmetry, from 0 to 1, and near 1 the sign of C_Q means little. Q is 2.85783 for ²H, −25.58 for ¹⁷O, 772 for ¹¹⁵In, 107 for ⁷¹Ga and 122 for ⁶⁷Zn, in mb (Pyykkö, Mol. Phys. 116, 1328, 2018), the last good to 8%. The cores are frozen, so their polarisation is left out. The atoms described are any H, any hydroxyl's O, the nearest metal to any H on metal and, where electrons are trapped, the nearby metal or pair of metals whose spheres gain most s electrons in r²SCAN. Beside an H, those must also match the metals that hold the electrons in our DFT code. If that leaves no O or no metal, the most changed one is added, which is that within 4 Å whose 1s level the defect moves most, up or down. In, Ga and Zn count as bonded to O within 2.65, 2.35 and 2.5 Å, and to H within 2.45, 2.2 and 2.25, and H to O within 1.3.", "film's_making": "The film is modelled by 8 cubic, periodic and stoichiometric cells of 171 atoms, with no surface and no hydrogen of their own. A learned potential cooled each from a melt, at 10 K/ps from 1,900 to 700 K, at no pressure. r²SCAN relaxed the cells to zero pressure, though a cube keeps a shear stress of about 1 GPa, and aged them: it put a vacancy (neutral, and +2) or a proton at each O, or a hydride beside each metal atom, relaxed, undid that and relaxed again, and kept any form that was over 0.04 eV lower with no O–O or metal–metal bond. A wider search can still find lower ones. A sputtered or ALD film isn't made so, and its structure may differ.", "known_errors": "Against PySCF's r²SCAN with all electrons in 11 small molecules, the gradients at In, Ga and Zn were on average 10 to 12% too small with the usual potentials, and 2 to 4% with semicore ones, which free the next s and p shells. With either they were about 4% too small at O, and 3% too large at H. In four cells of amorphous InGaZnO₄, semicore potentials raised In's by 10%, Ga's by 9% and Zn's by 4%. No value here is corrected for that. In five defects' cells with the usual potentials, a cutoff of 600 eV or four k-points moved an element's in r²SCAN by under 1% on average. No larger cell was tried, and no second code has repeated a film.", "lab_check": "Against seven measured couplings of Zn, Ga and O in crystalline oxides and hydroxides, r²SCAN's median miss was 20%, which misses our bar of 15%, LAK's 20% and HSE06's 18%. r²SCAN's were 20 to 26% too small at three Ga, 43% at the one Zn, and up to 17% too large at three O. With semicore potentials, which we tried afterwards, its median miss was 18%. We found none at In or H, or in a film.", "series": "Quadrupole couplings: oxygen vacancies in amorphous In–Ga–Zn oxide (In:Ga:Zn = 1:2:1)", "cell": {"name": "cell 4, site 139", "atoms_with_no_defect": "In18 Ga36 Zn18 O99", "side_Å": 12.97, "film's_density_g/cm³": 5.66}, "charge": "0", "metals_about_the_vacant_site_in_the_perfect_film": "Ga3", "atoms_within_4_Å_of_the_defect_or_described_below,_by_their_numbers_in_this_cell,_xyz_in_Å": "the vacant site: 0.00 0.00 0.00; Ga 29: -0.46 -0.76 1.26; Ga 45: 0.89 1.26 0.61; O 152: 0.70 0.39 -2.28; Ga 30: -1.11 0.11 -2.37; O 94: 0.22 2.57 -0.65; O 146: -1.04 -2.56 0.51; O 76: -2.29 1.01 -1.33; O 164: -2.42 -0.44 1.57; O 109: 2.75 0.90 0.47; O 102: 0.48 -1.41 2.76; O 134: -0.95 1.00 3.00; O 129: -1.24 -1.70 -2.62; Ga 42: 1.00 2.25 -2.30; Zn 57: -3.28 0.82 0.23; O 108: 1.05 2.63 1.89; Zn 71: 2.14 -0.82 -2.68; In 10: -1.46 -3.35 -1.39; Ga 25: -0.52 2.79 2.82", "nuclei": [{"nucleus": "¹⁷O of atom 152", "is": "the most changed O within 4 Å", "neighbours_(and_how_many_O_each_metal_has)": "Ga at 1.83 Å (4 O), Ga at 1.89 Å (4 O), Zn at 1.92 Å (4 O)", "from_the_defect_Å": 2.41, "in_the_perfect_film": "Ga at 1.85 Å (5 O), Ga at 1.86 Å (4 O), Zn at 1.90 Å (4 O)", "moved_from_there_Å": 0.34, "in_the_perfect_film_in_r²SCAN": {"C_Q_MHz": 5.57, "η": 0.42}, "C_Q_MHz": {"r²SCAN": 4.94, "LAK": 4.63, "HSE06": 5.12}, "η": {"r²SCAN": 0.52, "LAK": 0.54, "HSE06": 0.49}}, {"nucleus": "⁷¹Ga of atom 29", "is": "a metal with a share of the trapped electrons", "neighbours": "O at 1.88, 2.01 and 2.04 Å; nearest metal Ga at 2.52 Å", "from_the_defect_Å": 1.55, "in_the_perfect_film": "O at 1.82, 1.83, 1.91 and 1.94 Å; nearest metal Zn at 3.16 Å", "moved_from_there_Å": 0.4, "s_electrons_gained_in_r²SCAN": 0.1, "in_the_perfect_film_in_r²SCAN": {"C_Q_MHz": 17.7, "η": 0.37}, "C_Q_MHz": {"r²SCAN": 24.4, "LAK": 25.2, "HSE06": 25.2}, "η": {"r²SCAN": 0.73, "LAK": 0.79, "HSE06": 0.77}}, {"nucleus": "⁷¹Ga of atom 45", "is": "a metal with a share of the trapped electrons", "neighbours": "O at 1.88, 1.90 and 1.94 Å; nearest metal Ga at 2.52 Å", "from_the_defect_Å": 1.66, "in_the_perfect_film": "O at 1.83, 1.85, 1.86 and 1.89 Å; nearest metal Ga at 3.05 Å", "moved_from_there_Å": 0.3, "s_electrons_gained_in_r²SCAN": 0.08, "in_the_perfect_film_in_r²SCAN": {"C_Q_MHz": 24.4, "η": 0.57}, "C_Q_MHz": {"r²SCAN": -21.2, "LAK": -22.5, "HSE06": -22.1}, "η": {"r²SCAN": 0.66, "LAK": 0.62, "HSE06": 0.64}}], "other_atoms_within_4_Å": {"columns": "the atom (and its neighbours), its distance from the defect in Å, C_Q in MHz in the perfect film in r²SCAN, the same here in r²SCAN, LAK and HSE06, and η here in r²SCAN", "rows": ["Ga 30 (4 O, was 5 O) 2.62 -25.0 -13.7 -13.7 -14.4 0.61", "O 94 (Ga3) 2.66 6.04 6.29 5.93 6.47 0.48", "O 146 (In2GaZn) 2.81 -3.08 3.38 -3.13 3.51 0.97", "O 76 (GaZn2) 2.84 4.03 4.44 4.17 4.58 0.91", "O 164 (InGa2Zn) 2.92 -2.71 -2.13 -2.10 -2.15 0.14", "O 109 (Ga2Zn) 2.94 5.90 5.74 5.33 5.92 0.30", "O 102 (Ga2Zn) 3.14 -5.50 -4.63 -4.37 -4.87 0.83", "O 134 (Ga2Zn) 3.30 3.16 3.31 3.13 3.45 0.50", "O 129 (InGa2) 3.36 4.37 4.68 4.31 4.91 0.11", "Ga 42 (4 O) 3.37 -21.9 -18.5 -18.6 -19.3 0.89", "Zn 57 (4 O) 3.39 25.5 24.0 24.5 24.6 0.96", "O 108 (InGa2) 3.40 5.28 5.09 4.81 5.25 0.08", "Zn 71 (4 O) 3.53 -24.0 -21.3 -21.5 -22.3 0.40", "In 10 (5 O, was 6 O) 3.91 205 192 190 201 0.44", "Ga 25 (4 O) 4.00 -17.8 -18.1 -18.2 -18.7 0.62"]}, "run_times": ["r²SCAN ground state, with core levels and field gradients, in VASP, 2 runs (170 to 171 atoms): 1,108 to 1,137 s each on 16 vCPUs (AMD EPYC, Intel Xeon).", "LAK ground state, with core levels and field gradients, in VASP (170 atoms): 1,068 s on 16 vCPUs (AMD EPYC).", "HSE06 ground state, with core levels and field gradients, in VASP (170 atoms): 1,892 s on 16 vCPUs (AMD EPYC)."]}